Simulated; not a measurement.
{"formula": "NiAs2", "space_group": "Pbca", "property": "relaxed structure and formation energy", "method": {"name": "r²SCAN", "program": "dft", "known_error": "On compounds other than oxides and halides in our tests, it missed measured formation enthalpies by 0.06 eV per atom and volumes by 1.6% on average. Its competing phases and elements may have used any of our builds. Put on one zero, their energies agreed within 0.13 meV per atom in nine of ten, but about one magnetic run in fifty ended in another state."}, "notes": ["A learned potential took the relaxation's first steps, and DFT finished it. No distortion of lower symmetry was looked for, except any that an order of spins or orbitals brings, so the crystal may be unstable against one.", "The hull is built from a list of measured and predicted phases of these elements, in the same method. Most of those were relaxed by a learned potential and then loosely by DFT, which in a few left the potential's cell as it was.", "In our tests the cohesive energies of 22 transition metals missed by 0.4 eV per atom on average, and a compound carries its elements' errors in proportion.", "The states at the Fermi level are averaged over about 0.1 eV.", "A label such as As1 counts that element's sites, in the structure's order.", "The formation energy is relative to ferromagnetic fcc Ni and black As (not its usual form)."], "values": {"formation_energy_eV_per_atom": -0.278, "energy_above_hull_meV_per_atom": 0, "cohesive_energy_eV_per_atom": 3.74, "band_gap_eV": 0.0, "states_at_fermi_level_per_eV_per_atom": 0.14, "unenhanced_sommerfeld_coefficient_mJ_per_K2_per_mol_of_atoms": 0.34, "density_g_per_cm3": 7.2, "volume_Å3_per_atom": 16.03, "magnetic_order": "none", "dimensions_of_bonding": 3, "is_polar": false, "nearest_neighbours_Å": {"Ni–As": 2.36}, "neighbours": {"Ni": "6 As at 2.36 to 2.40 Å [NiAs₆ octahedron, angles 82 to 97°]", "As1": "3 Ni (1 at 2.36, 1 at 2.39 and 1 at 2.40 Å) and 1 As at 2.45 Å", "As2": "3 Ni (2 at 2.37 and 1 at 2.38 Å) and 1 As at 2.45 Å"}, "shortest_distances_of_other_pairs_Å": {"Ni–Ni": 3.58}, "lowest_mixture_of_other_formulas": [{"formula": "NiAs3", "space_group": "Im-3", "share_of_atoms": 0.667, "formation_energy_eV_per_atom": -0.191, "structure_is_by_analogy": true}, {"formula": "NiAs", "space_group": "P6_3/mmc", "share_of_atoms": 0.333, "formation_energy_eV_per_atom": -0.292, "structure_is_from": "the Materials Project"}], "energy_above_that_mixture_meV_per_atom": -53}, "measured": ["Measured at an unlisted temperature: a = 5.770 Å, b = 5.838 Å and c = 11.419 Å (Stassen and Heyding, Canadian Journal of Chemistry, 1968; COD 9012410). The relaxed volume is the same. Only the cell is compared, since that entry's coordinates are uncertain.", "The measured hardness is 7.06 GPa, a mean Vickers hardness, under 0.98 N, by microindentation, on grains of the natural mineral (Young, thesis, 1961).", "Measured on NiAs2 (β, rammelsbergite, marcasite type, Pnnm): band gap 0.05 eV (ceramic, thermal gap, approximate, from data at 400-500 K, resistivity vs temperature).", "Measured on NiAs2 (β, rammelsbergite, marcasite type, Pnnm): band gap 0.05 eV (ceramic, approximate thermal gap from 400-500 K data, sintered sample, resistivity versus temperature).", "Measured: density 7.24 g/cm³ (pararammelsbergite, 298 K, X-ray cell volume).", "Measured: density 7.24 g/cm³ (pararammelsbergite, calculated from cell, X-ray).", "Measured: density 7.244 g/cm³ (pararammelsbergite, 298 K, X-ray diffraction).", "Measured: volume 16.03 Å³/atom (diffraction).", "Measured: volume 15.86 Å³/atom (diffraction)."], "structure": {"cell": {"a": 5.758, "b": 5.837, "c": 11.443}, "sites": [["Ni", "8c", 0.0036, 0.1755, 0.1285], ["As", "8c", 0.1197, 0.5554, 0.181], ["As", "8c", 0.1342, 0.1892, 0.9311]], "relaxed_in": "r²SCAN", "before_relaxation": {"source": "a calculated one from the Materials Project", "space_group": "Pbca", "cell": {"a": 5.757, "b": 5.844, "c": 11.432}, "sites": [["Ni", "8c", 0.0029, 0.1755, 0.1283], ["As", "8c", 0.1202, 0.555, 0.1808], ["As", "8c", 0.1337, 0.1889, 0.931]]}}, "notes_on_the_results": {"notes": ["Through its 6 As, Ni shares an edge with 1 Ni, and corners with 10 Ni (Ni–As–Ni 115 to 125°).", "Another structure of this formula, a measured one (COD 9012572) in space group Pnnm, lies 2 meV per atom below the crystal, which counts as a tie, and its volume is about 2% larger.", "The relaxed crystal is itself among the listed phases, one from the Materials Project, and the Materials Project or the COD lists a sample in its space group.", "No lower state came from starting with parallel spins."]}, "run_times": {"relaxation_and_ground_state": ["The learned potential PET-OMat, first guess at the structure, which DFT may not use (24 atoms): 9 s on 4 vCPUs (AMD EPYC).", "r²SCAN single point, 2 runs (24 atoms): 41 s (100 k-points, light settings) and 49 s (24 k-points, spin-polarised) on 4 vCPUs (AMD EPYC).", "r²SCAN single point, 3 runs (24 atoms): from 17 s (100 k-points, spin-polarised, light settings) to 24 s (216 k-points) on 16 vCPUs (AMD EPYC), summing to 61 s.", "r²SCAN relaxation (24 atoms, 100 k-points, 5 steps): 25 s on 16 vCPUs (AMD EPYC).", "r²SCAN single point with band energies (24 atoms, 144 k-points, bands at 107 k-points): 36 s on 16 vCPUs (AMD EPYC).", "Together these used 39 vCPU-minutes."]}}